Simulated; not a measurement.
{"formula": "Sr2NbN3", "space_group": "C2/c", "property": "point defect", "of": {"defect": "interstitial N"}, "method": {"name": "HSE06 supercell at one k-point, with the atoms held where r²SCAN left them after a search in PBEsol, and corrected for its size", "program": "VASP 6.6.1, with our DFT code for the band gap and the permittivities, and pydefect 0.10.1 for the correction"}, "notes": ["Charges from +3 to −3 were calculated, in a supercell of 72 atoms whose images lie 10.6 Å apart. There, at one mean-value k-point, away from Γ, VASP relaxed 25 defect structures with PBEsol, and then, with r²SCAN, the best at each charge that the defect held. A relaxation stops, often at its first step in the second functional, once it is predicted to gain under 4 meV more in the first or 8 meV in the second, and that gain is counted. One that runs out of steps may have up to 50 meV left. The size correction (after Kumagai and Oba) uses a static permittivity of 13.2 to 16.3 by axis.", "Each charge's spin was chosen at a k-point that splits degenerate levels, and in PBEsol unless another came close there, so a higher one may be the true one. Only its likeliest places were calculated, so a lower one may have been missed. Only the nearest neighbours are listed, so longer bonds may be left out.", "The remaining notes are on the crystal's structure and ground state.", "The gap in r²SCAN is typically 20 to 30% too narrow, by our tests."], "caution": "Some of these results are doubtful; see the notes after them.", "values": {"host_band_gap_eV": 3.36, "stable_charges": [3, 1, 0, -1, -3], "further_charges_may_be_stable": true, "transition_levels": [{"charges": "+3/+1", "above_valence_band_eV": 0.4, "below_conduction_band_eV": 2.96}, {"charges": "+1/0", "above_valence_band_eV": 1.06, "below_conduction_band_eV": 2.3}, {"charges": "0/-1", "above_valence_band_eV": 2.27, "below_conduction_band_eV": 1.09}, {"charges": "-1/-3", "above_valence_band_eV": 3.25, "below_conduction_band_eV": 0.11}]}, "structure": {"cell": {"a": 6.022, "b": 11.237, "c": 12.567, "beta": 92.53}, "sites": [["Sr", "8f", 0.2301, 0.1157, 0.4227], ["Sr", "8f", 0.2414, 0.2017, 0.8578], ["Nb", "8f", 0.2333, 0.4987, 0.3368], ["N", "4e", 0, 0.5874, 0.25], ["N", "4e", 0, 0.998, 0.25], ["N", "8f", 0.1669, 0.338, 0.3749], ["N", "8f", 0.2097, 0.0929, 0.0406]], "relaxed_in": "r²SCAN", "starting_structure": "a calculated one from the Materials Project"}, "ground_state": {"method": "r²SCAN", "program": "our DFT code", "energy_above_hull_meV_per_atom": 0, "magnetic_order": "none"}, "notes_on_the_results": {"notes": ["VASP then ran HSE06 on eight of the defect's structures and on the perfect cell, with the atoms held. Those are the states that were stable in r²SCAN or might become so, and the hybrid hasn't tested any other charge. The valence-band top is the perfect cell's highest level, moved by r²SCAN's step from its k-point to the true top, and the gap of 3.4 eV is HSE06's by our DFT code.", "As the Fermi level rises through the gap, the defect's charge goes from +3 to +1, then 0, then −1, then −3. (+3/+1) lies 0.40 eV above the valence-band top and 2.96 eV below the conduction-band bottom. It takes more than one electron at once (negative U), and there the charge +2 lies 0.24 eV higher. (+1/0) lies 1.06 eV above the valence-band top and 2.30 eV below the conduction-band bottom. (0/−1) lies 2.27 eV above the valence-band top and 1.09 eV below the conduction-band bottom. (−1/−3) lies 3.25 eV above the valence-band top and 0.11 eV below the conduction-band bottom. It takes more than one electron at once (negative U), and there the charge −2 lies 0.59 eV higher.", "Counting from the valence-band top, the study from r²SCAN's energies, in the same gap, has (+3/+1) at 0.34 eV; (+1/0) at 1.10 eV; (0/−1) at 2.25 eV; (−1/−3) at 3.19 eV.", "At a charge of −3, it has 2 Nb at 1.95 to 2.11 Å and 2 Sr at 2.30 to 2.42 Å, and one N atom has moved 0.9 Å away from it. At a charge of −1, it has 1 N at 1.45 Å. At a charge of 0, with one unpaired electron and 82% of the atoms' spin on two N, it has 1 N at 1.35 Å. At a charge of +1, it has 1 N at 1.28 Å. At a charge of +3, it has 2 N at 1.34 Å, and 2 N atoms have moved 0.6 to 0.7 Å towards it.", "At a charge of +2, HSE06 leaves a force of 3.0 eV/Å, net of any in the perfect cell, on an atom of a localised state that misses being stable by 0.24 eV, so that state might gain up to some tenths of an eV by relaxing.", "That near the conduction-band bottom, and at so high a charge, (−1/−3) may not lie in the gap at all, given the error of the correction for the cell's size. The search stops at a charge of +3, though the defect has more electrons to lose. So a level may be missing where the Fermi level is low.", "In the study in r²SCAN, the last electron at a charge of −3 is bound hardly more deeply, if at all, than one that traps itself in the perfect crystal, which gains perhaps 0.20 eV with its self-interaction avoided. So it may belong or pass to the host, and that charge may not be stable. HSE06 often makes so wide a gap too narrow, by a few tenths of an eV or, in the widest, by over 2 eV, so levels may lie further from one edge or both than is given, and one just inside the true gap may be missed.", "The remaining notes are on the crystal's structure and ground state.", "Learned potentials relaxed some other structures of this formula and put them higher, and DFT didn't calculate them, so one may still be lower."], "on_the_method": {"known_error": "This sort of defect wasn't checked systematically, but donors' levels deeper than 0.1 eV were 0.3 eV from measured ones on average, and anion vacancies' 0.5 eV."}}, "run_times": {"this_property": ["Our DFT code, r²SCAN single point (24 atoms, 24 k-points): 12 s on 4 vCPUs (AMD EPYC).", "Our DFT code, HSE06 single point with band energies (24 atoms, 24 k-points, bands at 6 k-points): 3.8 min on 16 vCPUs (AMD EPYC).", "Our DFT code, r²SCAN single point with band energies (24 atoms, 50 k-points, bands at 4 k-points): 10 s on 16 vCPUs (AMD EPYC).", "Our DFT code, r²SCAN DFPT Γ-point phonons, permittivity and Born charges with their ground state (24 atoms, 40 k-points, further k-points of its own for the field's response): 2.0 min on 16 vCPUs (AMD EPYC).", "pydefect, finite-size charge corrections, 43 runs: 2 to 6 s each on 4 vCPUs (AMD EPYC), summing to 2.0 min.", "Its runs, timed or not, include those on the perfect crystal, and the semilocal search for the defect's structures."]}}